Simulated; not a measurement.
{"formula": "ZnS", "space_group": "P3m1", "property": "surface energy and band edges", "of": {"face": "(1 1 -2 2)", "terminations": ["S, with Zn at 0.12 Å beneath it as cut", "Zn, with S at 0.12 Å beneath it as cut"], "pattern": "2 of 2 that end so"}, "method": {"name": "r²SCAN on a slab", "program": "dft"}, "notes": ["The cut breaks 10.8 Zn–S (2.33 to 2.34 Å) bonds per nm², for the two new faces together.", "The slab's two sides differ, so its energy and stress are their means, and any pair of numbers is in the order of the terminations.", "The slab is bare and stoichiometric. A learned potential (PET-OMat) chose its cut.", "The remaining notes are on the crystal's structure and ground state.", "The gap in r²SCAN is typically 20 to 30% too narrow, by our tests."], "caution": "Some of these results are doubtful; see the notes after them.", "values": {"mean_surface_energy_J_per_m2": null, "ionisation_energy_eV": null, "electron_affinity_eV": null}, "structure": {"cell": {"a": 3.81, "c": 24.91}, "sites": [["Zn", "1a", 0, 0, 0], ["Zn", "1a", 0, 0, 0.2504], ["Zn", "1a", 0, 0, 0.6253], ["Zn", "1b", "1/3", "2/3", 0.1251], ["Zn", "1b", "1/3", "2/3", 0.3755], ["Zn", "1b", "1/3", "2/3", 0.7502], ["Zn", "1c", "2/3", "1/3", 0.5004], ["Zn", "1c", "2/3", "1/3", 0.8751], ["S", "1a", 0, 0, 0.0937], ["S", "1a", 0, 0, 0.3442], ["S", "1a", 0, 0, 0.719], ["S", "1b", "1/3", "2/3", 0.2189], ["S", "1b", "1/3", "2/3", 0.4691], ["S", "1b", "1/3", "2/3", 0.8439], ["S", "1c", "2/3", "1/3", 0.594], ["S", "1c", "2/3", "1/3", 0.9688]], "relaxed_in": "r²SCAN", "starting_structure": "a calculated one from the Materials Project", "slab": {"atoms": 144, "thickness_A": 16.9, "surface_cell": {"a": 6.6, "b": 25.2, "gamma": 90.0}}}, "ground_state": {"method": "r²SCAN", "program": "dft", "energy_above_hull_meV_per_atom": 0, "magnetic_order": "none"}, "notes_on_the_results": {"notes": ["As cut, the slab has an electric field inside, from a polar cut or from charge that passes between its sides, and it wasn't relaxed. Another termination of this face needn't have one. Such a field tilts a slab's levels, and makes its energy depend on its thickness. So its figures are unreliable, and none is given as a value."], "on_the_method": {"known_error": "None applies, since it gives no value."}}, "run_times": {"this_property": ["The learned potential PET-OMat, first guess at the structure, which DFT may not use (16 atoms): 17 s on 4 vCPUs (AMD EPYC).", "The learned potential PET-OMat, screening and relaxations of candidate slabs, 5 runs (at most 128 atoms): from 46 s (1 face) to 11 min (15 faces) on 16 vCPUs, summing to 16 min.", "r²SCAN relaxation in a fixed cell, 5 runs (cell with vacuum): from 49 s (96 atoms, 3 k-points, 3 steps) to 6.7 min (144 atoms, 10 k-points, 5 steps) on 16 vCPUs (AMD EPYC), summing to 15 min.", "r²SCAN single point, 24 runs: from 31 s (96 atoms, 2 k-points, cell with vacuum) to 29 min (144 atoms, 27 k-points, cell with vacuum) on 16 vCPUs (AMD EPYC), summing to 2.8 h.", "r²SCAN single point, 5 runs (16 atoms): from 25 s (48 k-points) to 40 s (78 k-points) on 4 vCPUs (AMD EPYC), summing to 2.5 min.", "r²SCAN single point with band energies, 2 runs (144 atoms, cell with vacuum): 5.4 min (4 k-points, bands at 11 k-points) and 20 min (30 k-points, bands at 14 k-points) on 16 vCPUs (AMD EPYC).", "r²SCAN single point with band energies (16 atoms, 36 k-points, bands at 1 k-point): 11 s on 4 vCPUs (AMD EPYC).", "HSE06 single point (16 atoms, 36 k-points): 24 s on 16 vCPUs (AMD EPYC).", "HSE06 single point, 2 runs (96 atoms, cell with vacuum): 39 min (2 k-points) and 75 min (6 k-points) on 32 vCPUs.", "Together these used 121 vCPU-hours.", "These runs were for 8 cuts of its faces together."]}}